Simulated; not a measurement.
{"material": "amorphous SiO₂/largely crystalline HfO₂ with an oxide layer of 75% Be and 25% Ta", "family": "dipole layers between amorphous silica and largely crystalline hafnia", "design": {"dopant": "Be", "codopant": "Ta", "share": 25}, "added_cations_1e14_per_cm2": {"Be": 5.44, "Ta": 1.81}, "method": "Learned potentials made this structure. NEP89 quenched the two films, and PET-MAD relaxed them, and then, with every mass set to 25 u, melted the middle of the stack at 5000 K, held it at 3200 K for 4.5 ps, cooled it to 1400 K in 9 ps and then to 100 K, and relaxed it. r²SCAN at 500 eV (PAW, Γ point, dipole correction) then relaxed it for up to 12 steps, towards 0.12 eV/Å. Atoms tagged 0 stayed where the potentials put them, and those tagged 2 moved as one body. The undoped stacks' and crystalline oxides' values were calculated beforehand in the DFT code, with the same PAW files. A threshold shift is the vacuum step of a blank, which is the same stack with a layer of HfO₂, less this stack's.", "check_against_measurements": "This method missed its check: for six elements, differences between mean shifts were 0.32 V off, where 0.25 was allowed and predicting no change gives 0.44. That supports a large change's direction, and not its size. The other quantities are unchecked. No measured shift was compared for Be.", "limits": "There is no silicon channel, gate metal or fixed charge, and the layer was put at the interface by hand. The potentials have no explicit long-range electrostatics. PET-MAD's energies favour large dipoles more than r²SCAN's do, so it probably exaggerates differences between layers. The slab's free faces can set its gap. The melt's height is fixed by an assumed volume for each oxide, which the added thickness mostly repeats.", "note": "This is one small glass. Its step scatters from glass to glass by 0.6 to 1.2 V, depending on the layer, so only the mean of many is a prediction. A state's shares are as the DFT code divides it among the atoms, and another division would give other shares.", "zero_of_the_shifts": "The blank only adds HfO₂ to HfO₂, which should shift nothing, yet its vacuum step lies 0.26 ± 0.05 V from that of the stack with no layer, for an unknown cause. So the zero of these shifts is unsure by about that much, and those from the blank were mostly more negative than the measured ones.", "threshold_shift_of_all_cells_V": {"mean": 0.172, "standard_error": 0.075, "cells": 128, "mean_from_the_stack_with_no_layer": 0.437}, "r2SCAN": {"vacuum_step_hafnia_less_silica_eV": -1.059, "slab_gap_eV": 4.358, "highest_filled_state_shares": {"O": 0.95, "Si": 0.0, "Hf": 0.05, "Ta": 0.0, "Be": 0.0}, "lowest_empty_state_shares": {"O": 0.4, "Si": 0.01, "Hf": 0.57, "Ta": 0.02, "Be": 0.0}, "threshold_shift_V": -0.836, "largest_force_left_eV_per_angstrom": 0.1, "dopants": {"Be": {"effective_coordination_number": 2.83, "oxygen_bond_angstrom": 1.546, "share_of_its_oxygens_on_Si": 0.44, "share_of_its_oxygens_on_Hf": 0.67}, "Ta": {"effective_coordination_number": 4.97, "oxygen_bond_angstrom": 1.931, "share_of_its_oxygens_on_Si": 0.36, "share_of_its_oxygens_on_Hf": 0.64}}, "Si_O_Si_bridges": 38, "oxygens_on_one_Si": 20, "O_O_bonds": 0}, "structure_from_the_learned_potentials": {"cell_angstrom": [10.5, 10.5, 28.0], "elements": "O O O O Si Si O Si Si Si Si O O Si O O O O Si O O O Si O O O Si Si O Si Si Si Si O O O O Si O O O Si O Si O O O O Si O O O O O O Si Si O Si O O O O O Si O O O O Si O O Hf O O O O O O O O O O O O O O Hf O Hf O Hf O O Hf O O O O O Hf Hf O Hf O O O O O Hf O Hf Hf Hf O Hf O Hf O Hf O O O O O O Hf Hf Hf O Hf O O O Hf Hf Hf O O O O Hf Hf O O O O O O O Ta O Be O Be Ta O Be Be O Be Be O", "tags": "1110011010111111010010010010010001010111011110111000001101001110101001011121111211222112221122121211212122222221122212121212111222121121211211121111111111111111111", "positions_angstrom": [[0.917, 4.527, 13.44], [9.492, 2.52, 12.309], [7.583, 3.944, 17.527], [1.158, 9.436, 7.199], [10.282, 9.322, 8.005], [4.757, 3.257, 15.942], [2.018, 2.077, 12.565], [3.871, 9.848, 6.513], [7.581, 5.537, 14.052], [7.702, 5.45, 6.464], [3.983, 0.159, 9.396], [4.362, 6.831, 10.926], [1.622, 5.17, 10.994], [0.618, 10.222, 16.124], [4.819, 7.969, 13.286], [8.895, 0.74, 10.505], [6.388, 6.367, 6.265], [0.587, 10.47, 11.848], [8.786, 3.986, 8.858], [4.925, 8.612, 6.343], [10.301, 4.352, 9.248], [4.45, 1.598, 8.834], [5.206, 7.167, 7.026], [10.443, 8.335, 14.226], [5.641, 7.363, 8.591], [8.546, 9.056, 5.425], [3.659, 7.485, 12.227], [4.771, 2.083, 7.321], [7.656, 3.997, 5.73], [1.344, 4.296, 9.707], [1.164, 9.407, 5.587], [3.706, 4.853, 7.921], [9.131, 0.048, 5.828], [4.806, 4.94, 9.113], [3.899, 6.18, 6.986], [8.093, 3.508, 10.292], [9.299, 10.493, 7.458], [8.396, 2.1, 11.247], [5.386, 0.25, 12.988], [8.599, 4.473, 14.887], [9.624, 7.906, 7.544], [9.825, 9.984, 10.997], [0.02, 6.747, 12.175], [9.563, 7.763, 13.021], [5.205, 10.353, 10.433], [0.422, 7.996, 5.179], [2.651, 6.378, 13.021], [6.822, 5.915, 10.489], [5.442, 6.287, 9.827], [3.931, 3.467, 7.089], [6.352, 2.299, 7.189], [4.395, 0.877, 6.278], [0.125, 0.099, 5.121], [2.744, 9.601, 5.328], [9.484, 10.034, 16.408], [2.718, 1.995, 11.156], [9.46, 7.758, 5.909], [8.298, 6.926, 13.579], [7.792, 2.586, 6.535], [8.871, 6.288, 5.689], [6.872, 1.786, 11.634], [9.035, 8.901, 11.944], [5.034, 4.573, 16.916], [8.246, 1.367, 5.546], [5.469, 1.03, 11.59], [8.867, 2.793, 7.747], [2.693, 0.437, 10.436], [2.251, 5.004, 8.62], [7.91, 5.144, 8.07], [1.233, 5.738, 12.413], [3.472, 9.816, 8.101], [10.406, 9.337, 9.605], [1.501, 2.675, 17.477], [5.667, 8.352, 16.007], [1.356, 9.498, 22.876], [8.455, 9.585, 18.998], [3.929, 9.996, 15.195], [5.589, 2.7, 18.907], [5.455, 5.967, 19.014], [6.598, 6.0, 22.878], [3.223, 9.875, 18.812], [7.209, 10.009, 15.115], [1.67, 7.748, 21.059], [9.414, 9.503, 22.826], [9.41, 6.007, 22.833], [6.223, 2.668, 15.539], [9.758, 2.838, 17.045], [5.451, 0.75, 22.447], [4.201, 4.257, 20.866], [8.043, 6.003, 21.357], [0.929, 0.677, 17.448], [3.89, 9.073, 17.084], [4.2, 0.75, 20.861], [6.926, 4.252, 21.063], [5.948, 6.55, 16.997], [6.925, 0.751, 21.062], [2.768, 5.867, 19.291], [4.156, 6.01, 22.824], [2.34, 4.531, 17.176], [7.857, 7.585, 17.226], [5.454, 4.252, 22.45], [4.316, 1.151, 18.715], [6.924, 7.752, 21.065], [4.155, 4.416, 18.743], [1.674, 0.75, 21.059], [9.453, 0.752, 20.872], [9.412, 2.501, 22.827], [6.599, 9.502, 22.879], [1.671, 4.254, 21.053], [2.788, 9.499, 21.343], [4.157, 9.503, 22.816], [9.486, 1.01, 18.525], [0.405, 2.108, 13.704], [0.208, 0.75, 22.454], [9.452, 4.254, 20.874], [5.45, 7.751, 22.451], [0.641, 8.095, 18.422], [0.209, 4.251, 22.454], [1.645, 8.943, 16.171], [0.206, 7.749, 22.457], [1.234, 2.992, 15.403], [1.355, 5.996, 22.877], [10.409, 5.694, 18.0], [1.355, 2.504, 22.87], [1.408, 6.464, 15.623], [2.908, 2.609, 19.171], [2.195, 4.701, 15.02], [2.791, 6.002, 21.345], [8.041, 9.502, 21.355], [4.158, 2.502, 22.815], [9.305, 4.204, 18.728], [6.599, 2.501, 22.874], [1.942, 2.821, 10.004], [3.717, 7.092, 17.069], [8.043, 2.501, 21.353], [9.29, 7.541, 18.684], [2.79, 2.503, 21.341], [0.291, 2.646, 19.112], [8.227, 2.439, 19.347], [9.453, 7.748, 20.873], [8.273, 5.923, 19.34], [1.739, 6.608, 17.699], [7.1, 9.557, 17.248], [4.2, 7.75, 20.863], [4.315, 2.172, 11.406], [2.716, 8.688, 11.816], [6.485, 5.903, 15.17], [5.649, 8.384, 18.436], [5.361, 0.112, 17.387], [3.943, 3.86, 14.692], [5.42, 9.437, 14.338], [0.809, 0.467, 14.726], [1.027, 7.875, 15.156], [3.767, 2.256, 16.848], [1.943, 9.891, 11.484], [8.11, 2.974, 15.876], [7.728, 1.208, 17.38], [7.021, 2.601, 18.326], [8.597, 0.18, 15.223], [7.174, 4.656, 12.784], [5.248, 7.42, 19.565], [7.266, 4.786, 11.319], [8.914, 1.62, 14.754]]}, "structure_after_r2SCAN": {"cell_angstrom": [10.5, 10.5, 28.0], "elements": "O O O O Si Si O Si Si Si Si O O Si O O O O Si O O O Si O O O Si Si O Si Si Si Si O O O O Si O O O Si O Si O O O O Si O O O O O O Si Si O Si O O O O O Si O O O O Si O O Hf O O O O O O O O O O O O O O Hf O Hf O Hf O O Hf O O O O O Hf Hf O Hf O O O O O Hf O Hf Hf Hf O Hf O Hf O Hf O O O O O O Hf Hf Hf O Hf O O O Hf Hf Hf O O O O Hf Hf O O O O O O O Ta O Be O Be Ta O Be Be O Be Be O", "tags": "1110011010111111010010010010010001010111011110111000001101001110101001011121111211222112221122121211212122222221122212121212111222121121211211121111111111111111111", "positions_angstrom": [[0.819, 4.566, 13.414], [9.353, 2.514, 12.349], [7.346, 4.007, 17.547], [1.158, 9.436, 7.199], [10.282, 9.322, 8.005], [4.533, 3.316, 15.976], [1.851, 2.057, 12.589], [3.871, 9.848, 6.513], [7.442, 5.569, 14.098], [7.702, 5.45, 6.464], [3.928, 0.18, 9.402], [4.357, 6.787, 10.943], [1.528, 5.272, 10.971], [0.443, 10.314, 16.202], [4.72, 7.984, 13.294], [8.847, 0.735, 10.512], [6.388, 6.367, 6.265], [0.525, 10.382, 11.853], [8.786, 3.986, 8.858], [4.925, 8.612, 6.343], [10.294, 4.361, 9.229], [4.45, 1.598, 8.834], [5.206, 7.167, 7.026], [10.259, 8.432, 14.258], [5.641, 7.363, 8.591], [8.546, 9.056, 5.425], [3.607, 7.482, 12.198], [4.771, 2.083, 7.321], [7.656, 3.997, 5.73], [1.325, 4.338, 9.715], [1.164, 9.407, 5.587], [3.706, 4.853, 7.921], [9.131, 0.048, 5.828], [4.813, 4.94, 9.104], [3.899, 6.18, 6.986], [8.085, 3.507, 10.284], [9.299, 10.493, 7.458], [8.316, 2.093, 11.23], [5.354, 0.262, 13.017], [8.44, 4.49, 14.927], [9.624, 7.906, 7.544], [9.753, 9.955, 10.996], [-0.067, 6.806, 12.228], [9.432, 7.803, 13.044], [5.118, 10.353, 10.465], [0.422, 7.996, 5.179], [2.568, 6.423, 13.012], [6.829, 5.927, 10.48], [5.44, 6.288, 9.827], [3.931, 3.467, 7.089], [6.352, 2.299, 7.189], [4.395, 0.877, 6.278], [0.125, 0.099, 5.121], [2.744, 9.601, 5.328], [9.319, 10.116, 16.482], [2.606, 1.982, 11.207], [9.46, 7.758, 5.909], [8.185, 6.941, 13.61], [7.792, 2.586, 6.535], [8.871, 6.288, 5.689], [6.772, 1.814, 11.563], [8.905, 8.902, 11.927], [4.807, 4.632, 16.95], [8.246, 1.367, 5.546], [5.385, 1.028, 11.615], [8.867, 2.793, 7.747], [2.6, 0.459, 10.405], [2.251, 5.004, 8.62], [7.91, 5.144, 8.07], [1.152, 5.794, 12.41], [3.472, 9.816, 8.101], [10.36, 9.324, 9.606], [1.239, 2.778, 17.537], [5.448, 8.384, 16.051], [1.088, 9.577, 22.916], [8.199, 9.658, 19.043], [3.765, 10.036, 15.173], [5.345, 2.76, 18.939], [5.196, 6.043, 19.053], [6.331, 6.078, 22.918], [2.981, 9.953, 18.809], [7.037, 10.032, 15.203], [1.403, 7.826, 21.099], [9.146, 9.582, 22.866], [9.143, 6.086, 22.873], [5.997, 2.725, 15.567], [9.514, 2.873, 17.113], [5.184, 0.829, 22.487], [3.933, 4.336, 20.906], [7.775, 6.082, 21.396], [0.744, 0.77, 17.52], [3.663, 9.137, 17.092], [3.933, 0.829, 20.9], [6.659, 4.331, 21.103], [5.751, 6.595, 17.043], [6.658, 0.83, 21.102], [2.511, 5.95, 19.33], [3.889, 6.089, 22.864], [2.124, 4.613, 17.218], [7.62, 7.654, 17.286], [5.187, 4.33, 22.49], [4.058, 1.228, 18.741], [6.657, 7.83, 21.105], [3.908, 4.498, 18.779], [1.406, 0.829, 21.098], [9.185, 0.83, 20.912], [9.145, 2.58, 22.867], [6.332, 9.58, 22.918], [1.404, 4.333, 21.093], [2.521, 9.578, 21.382], [3.89, 9.581, 22.855], [9.253, 1.103, 18.569], [0.258, 2.181, 13.767], [-0.059, 0.828, 22.493], [9.184, 4.333, 20.913], [5.183, 7.83, 22.491], [0.398, 8.168, 18.454], [-0.059, 4.329, 22.494], [1.464, 9.026, 16.224], [-0.062, 7.827, 22.497], [0.98, 3.115, 15.462], [1.087, 6.075, 22.917], [10.164, 5.76, 18.033], [1.088, 2.582, 22.91], [1.183, 6.55, 15.64], [2.655, 2.695, 19.205], [1.993, 4.79, 15.074], [2.524, 6.08, 21.385], [7.773, 9.58, 21.394], [3.89, 2.581, 22.854], [9.044, 4.286, 18.776], [6.332, 2.58, 22.914], [1.896, 2.868, 10.062], [3.471, 7.156, 17.108], [7.775, 2.58, 21.393], [9.051, 7.612, 18.735], [2.522, 2.582, 21.38], [0.04, 2.74, 19.175], [7.972, 2.512, 19.381], [9.186, 7.827, 20.912], [8.015, 5.997, 19.376], [1.494, 6.679, 17.736], [6.848, 9.623, 17.322], [3.933, 7.829, 20.902], [4.198, 2.142, 11.478], [2.698, 8.675, 11.694], [6.354, 5.952, 15.221], [5.387, 8.455, 18.474], [5.126, 0.187, 17.423], [3.722, 3.925, 14.728], [5.276, 9.451, 14.371], [0.656, 0.566, 14.81], [0.832, 7.971, 15.197], [3.537, 2.322, 16.879], [1.866, 9.849, 11.41], [7.889, 2.998, 15.906], [7.499, 1.279, 17.405], [6.778, 2.676, 18.355], [8.414, 0.22, 15.303], [7.034, 4.698, 12.818], [4.923, 7.494, 19.576], [7.216, 4.823, 11.362], [8.716, 1.648, 14.798]]}, "run_times": ["melt and quench of 2 cells with the learned potential PET-MAD, 64 runs (163 atoms): 3,108 to 7,064 s each on 4 vCPUs (AMD EPYC).", "r²SCAN relaxation, 128 runs (163 atoms): 104 to 1,560 s each on 16 vCPUs (AMD EPYC, Intel Xeon).", "HSE06 single point, 4 runs (163 atoms): 369 to 661 s each on 16 vCPUs (AMD EPYC, Intel Xeon)."]}